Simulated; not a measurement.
{"material": "amorphous Ta₆₄Ca₁₆Fe₁₁Au₉", "nominal_atomic_percent": {"Au": 9.0, "Ca": 16.0, "Fe": 11.0, "Ta": 64.0}, "how_its_cells_were_made": "The learned potential PET-OMat-S 1.0 cooled 6 melts of about 100 atoms (starting temperature 2800 to 3200 K) at 31 to 35 K/ps, with its pressure corrected to DFT's, to 45% of their starting temperature, and then to 300 K in a few ps. VASP, in r²SCAN at one k-point, with collinear spin from a ferromagnetic start, then relaxed each glass's atoms and volume at 0 K. So fast a quench leaves more disorder than a real glass has, and the composition may really crystallise or unmix.", "caution": "Some of these results are doubtful; see the notes after them.", "cell": "Number 3 of 6. One cell's values scatter about the glass's.", "atoms_in_the_cell": {"Au": 9, "Ca": 16, "Fe": 11, "Ta": 63}, "structure": {"method": "A learned potential's quench, relaxed in r²SCAN by VASP.", "cubic_cell_side_angstrom": 12.582, "positions_angstrom": {"Au": [[2.97, 1.2, 8.03], [4.38, 1.84, 2.49], [11.08, 2.36, 9.29], [4.22, 2.95, 12.55], [7.21, 0.62, 0.03], [10.03, 2.14, 5.85], [1.36, 12.53, 5.49], [4.69, 11.01, 3.36], [9.03, 12.07, 4.83]], "Ca": [[10.84, 12.31, 7.24], [1.48, 3.48, 9.71], [4.49, 4.21, 6.97], [2.15, 12.36, 2.67], [6.9, 0.44, 3.26], [0.42, 2.2, 6.97], [11.43, 0.64, 3.79], [4.93, 2.34, 9.93], [7.5, 2.09, 6.95], [5.11, 11.7, 7.43], [1.93, 2.86, 3.91], [8.29, 10.1, 6.81], [9.58, 0.17, 10.61], [6.56, 11.49, 10.27], [4.14, 1.0, 5.25], [8.11, 3.05, 10.73]], "Fe": [[5.5, 8.97, 7.36], [1.71, 9.48, 2.77], [3.14, 5.57, 4.4], [4.78, 7.02, 1.19], [7.5, 5.16, 2.69], [1.63, 7.51, 4.66], [9.65, 6.81, 0.08], [4.26, 10.35, 11.36], [9.42, 9.62, 9.58], [5.86, 8.68, 2.4], [11.54, 10.71, 9.46]], "Ta": [[7.07, 8.55, 9.17], [3.09, 9.92, 5.62], [8.47, 9.44, 12.01], [6.23, 3.68, 4.08], [6.34, 5.31, 12.47], [3.67, 8.06, 3.51], [2.57, 6.52, 9.0], [2.2, 6.69, 1.34], [10.27, 8.67, 1.41], [11.42, 9.18, 7.63], [9.36, 11.54, 1.24], [7.63, 7.3, 1.39], [1.3, 5.47, 6.28], [5.82, 6.4, 4.1], [8.55, 5.14, 5.47], [0.88, 9.11, 9.91], [10.92, 7.93, 10.78], [2.07, 1.26, 12.13], [9.48, 7.12, 7.97], [9.26, 4.48, 0.61], [5.3, 6.47, 9.47], [0.48, 8.59, 0.25], [12.06, 0.62, 0.51], [12.35, 7.97, 3.03], [3.57, 9.26, 8.78], [3.6, 9.62, 1.12], [3.63, 5.39, 11.64], [0.85, 6.18, 11.2], [9.55, 1.78, 1.03], [8.35, 7.69, 4.36], [0.21, 0.06, 10.25], [1.39, 11.03, 7.81], [2.9, 11.97, 10.08], [9.01, 3.16, 3.41], [8.03, 9.94, 2.95], [5.83, 9.19, 5.04], [11.6, 3.41, 2.12], [4.31, 12.47, 0.27], [4.31, 4.81, 2.16], [1.56, 11.12, 12.41], [10.41, 9.63, 4.35], [5.81, 8.26, 11.75], [1.5, 4.0, 0.62], [8.15, 6.72, 10.83], [11.64, 3.08, 11.91], [11.43, 7.08, 5.66], [12.08, 10.67, 2.07], [10.45, 4.46, 7.55], [6.36, 10.7, 0.81], [10.51, 5.17, 10.29], [11.85, 5.95, 0.75], [6.82, 2.99, 1.34], [3.9, 7.22, 6.41], [12.31, 6.49, 8.51], [3.01, 8.07, 11.44], [0.64, 5.4, 3.33], [11.26, 10.58, 11.89], [1.37, 8.23, 7.11], [11.41, 4.29, 4.98], [0.3, 9.97, 5.13], [10.15, 5.94, 3.03], [7.88, 5.12, 8.49], [6.74, 6.96, 6.77]]}}, "density": {"method": "The volume that VASP's r²SCAN gave after the learned potential's quench.", "known_error": "Against 31 measured amorphous metals it was 3% high on average, and its root-mean-square error in a change was 9%.", "g_per_cm3": 12.0}, "notes_on_the_results": {"caution": ["Some or all of this alloy's cells have partly unmixed, into domains about as wide as a cell. So the values can depend on the cell's size, and needn't be a uniform glass's."]}}